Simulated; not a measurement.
{"formula": "Ti4ON3", "space_group": "Pm-3m", "property": "dilute substitutional solute", "of": {"solute": "Si"}, "method": {"name": "r²SCAN supercell, relaxed in a fixed cell and corrected for its strain", "program": "dft", "known_error": "In pure non-magnetic metals, plain r²SCAN missed 22 measured heats of solution by 0.13 eV on average and up to 0.5, 32 changes of volume by 0.6 Å³ and up to 3.8, with transition metals' the worst, and 18 bindings with a vacancy by 0.07 eV and up to 0.2, and all three heats at saturation were 0.3 to 0.7 eV too high; no compound was checked."}, "notes": ["One atom of Si took the place of one of Ti or N or O in a supercell of 72 atoms that repeats every 9.5 Å, and the atoms were relaxed in the fixed cell. Each of four unlike sites was calculated.", "No site between the atoms was calculated. Each relaxation kept its starting symmetry, so a lower form with less would have been missed. Zero-point motion and the entropy of vibrations are left out.", "An element's sites are numbered in the order in which the structure lists them."], "structure": {"cell": {"a": 4.238}, "sites": [["Ti", "1a", 0, 0, 0], ["Ti", "3c", 0, 0.5, 0.5], ["O", "1b", 0.5, 0.5, 0.5], ["N", "3d", 0.5, 0, 0]], "relaxed_in": "r²SCAN", "starting_structure": "an ordered model of a disordered alloy, made by putting other elements into a structure from the Materials Project or the Crystallography Open Database and relaxing it with the learned potential PET-OMat"}, "values": {"replaces": "Ti", "site": ["Ti", "3c", 0, 0.5, 0.5], "heat_of_solution_from_its_element_eV": 2.83, "chemical_potential_of_the_replaced_atom_for_that_heat_from_its_element_eV": -1.0, "heat_of_solution_at_saturation_eV": 3.56, "change_of_volume_Å3_per_solute_atom": -2.4}, "ground_state": {"method": "r²SCAN", "program": "dft", "energy_above_hull_meV_per_atom": 59, "magnetic_order": "none"}, "notes_on_the_results": {"notes": ["Its heat of solution on Ti2 is 2.83 eV, counted from Si (space group Fd-3m). That is for the growth of the host that favours the solute most, with a chemical potential, counted from the element at 0 K, of −1.00 eV for Ti, in equilibrium with solid TiN from the Materials Project and solid Ti₂O₃ from the Materials Project. It would be 2.84 eV on Ti1, 3.74 eV on N and 3.90 eV on O, in the growth that favours each. So those differences aren't site preferences. In a growth in which the host is poorest in Ti, the Si prefers the site of Ti2 to that of N by 0.95 eV. In a growth in which the host is poorest in N, the Si prefers the site of Ti2 to that of N by 0.87 eV. In a growth in which the host is poorest in O, the Si prefers the site of Ti2 to that of N by 0.87 eV. At saturation the heat on Ti2 is 3.56 eV, with chemical potentials, counted from the elements at 0 K, of −0.72 eV for Si and −1.00 eV for Ti, in equilibrium with solid TiN from the Materials Project, solid Ti₂O₃ from the Materials Project and solid Ti₅Si₃O (structure by analogy). That heat depends on how stable solid Ti₅Si₃O really is, for which only a predicted structure was used. The higher that is, the less dissolves. The host lies 59 meV per atom above its competing phases, which set the chemical potentials. Its own atoms' are on average that much higher, and one element's may be several times that, which would shift the heats.", "Relaxing moves the nearest atoms: 2 O by 0.23 Å inwards on average; 4 N by 0.21 Å inwards on average. By the cell's stress and the host's bulk modulus, each atom of Si would shrink the crystal by 2.4 Å³, or 25% of a mean atom's volume. No moment was put on the solute."]}, "run_times": {"this_property": ["Choice of a supercell: 2 s on 16 vCPUs (Intel Xeon).", "r²SCAN single point, 11 runs: from 21 s (8 atoms, 1,944 k-points) to 3.1 min (72 atoms, 6×6×6 k-mesh) on 16 vCPUs (AMD EPYC), summing to 12 min.", "r²SCAN relaxation in a fixed cell, 8 runs (72 atoms, 3×3×3 k-mesh): from 20 s (6 steps) to 61 s (7 steps) on 16 vCPUs (AMD EPYC), summing to 5.0 min.", "Together these used 4.6 vCPU-hours.", "Its runs, timed or not, include those on the perfect crystal, but not any shared ones behind its elements' energies and its competing phases."]}}